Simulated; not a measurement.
{"formula": "PbV2Cl6", "space_group": "P-31m", "property": "electric field gradients and quadrupole couplings", "method": {"name": "r²SCAN+U+rVV10 (U = 1 eV on V)", "program": "dft", "known_error": "In our tests on 74 crystals, none a known magnet or with a U, 83 quadrupole couplings lay typically 10% from the measured ones, but small ones can be far off, and in four salts with nearly degenerate d orbitals Fe's Mössbauer splittings were mostly 1.6 to 3 times too large."}, "notes": ["The gradients are for atoms at rest. Vzz is the tensor's principal value of largest size. A coupling is the size of eQVzz/h, for the isotope's tabulated quadrupole moment Q (Stone, IAEA, INDC(NDS)-0833, 2021).", "Spin–orbit coupling is left out, which can move the gradients at and beside Pb. In our tests it moved some heavy elements' by next to nothing, and Bi's in Bi₂Se₃ by over half.", "We haven't compared a gradient at Pb with measurement, so the known error doesn't cover it.", "The gradients are those of the magnetic state, whose order, uneven filling of the orbitals or slight distortion can give a site a gradient or an asymmetry that the structure's symmetry forbids. Where it makes a site's atoms differ, the largest is given. An NQR line leaves out the hyperfine field of that order, which would split it.", "The remaining notes are on the crystal's structure and ground state.", "In our tests on five chlorides and bromides, the gap in r²SCAN with a U was up to 1.5 eV too narrow.", "With spin–orbit coupling a gap in r²SCAN+U+rVV10 is usually too narrow, so it needn't be nearer the real one than the gap without.", "r²SCAN+U+rVV10 can choose the wrong magnetic order, or give one to a crystal that really has none."], "values": {"sites": {"Pb": {"Vzz_1e21_V_per_m2": -4.36, "asymmetry": 0.0}, "V": {"Vzz_1e21_V_per_m2": 0.043, "asymmetry": 0.0, "isotope": "51V", "quadrupole_coupling_size_MHz": 0.054, "highest_NQR_line_MHz": 0.012}, "Cl": {"Vzz_1e21_V_per_m2": -8.23, "asymmetry": 0.4, "Vzz_axis": "at 82° to its shortest bond (to V)", "isotope": "35Cl", "quadrupole_coupling_size_MHz": 16.3, "highest_NQR_line_MHz": 8.35}}}, "structure": {"cell": {"a": 6.419, "c": 6.209}, "sites": [["Pb", "1a", 0, 0, 0], ["V", "2d", "1/3", "2/3", 0.5], ["Cl", "6k", 0.365, 0, 0.2714]], "relaxed_in": "r²SCAN+U+rVV10 (U = 1 eV on V)", "starting_structure": "a calculated one from the Alexandria database"}, "ground_state": {"method": "r²SCAN+U+rVV10", "program": "dft", "energy_above_hull_meV_per_atom": 33, "magnetic_order": "antiferromagnetic"}, "notes_on_the_results": {"notes": ["By Löwdin's projections, Cl's p orbital along the axis of Vzz holds 1.94 electrons, and the two across it 1.79 each on average. These counts move charge from anions to cations, so they compare only between sites with like neighbours, and to about 0.03 electron. In our tests an imbalance of under 0.2 electron followed the gradient poorly."]}, "run_times": {"this_property": ["r²SCAN+U+rVV10 single point with electric field gradients (18 atoms, 108 k-points, spin-polarised): 22 s on 16 vCPUs (Intel Xeon).", "r²SCAN+U+rVV10 single point (18 atoms, 108 k-points, spin-polarised): 11 s on 16 vCPUs (AMD EPYC).", "Together these used 8.8 vCPU-minutes."]}}